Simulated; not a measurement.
{"formula": "SrCa2YS4", "space_group": "P2/m", "property": "surface energy and work function", "of": {"face": "(0 0 1)", "termination": "half a plane of SrCa, with 2 S at 1.74 Å beneath it as cut"}, "method": {"name": "r²SCAN on a slab", "program": "dft", "known_error": "In our r²SCAN tests, work functions were 0.2 eV too low on average and up to 0.7 (37 faces of 16 crystals), and five elements' mean surface energies within 21% of measurement; compounds' are untested."}, "notes": ["The surface stress is rough: in our test on one face of a metal, it went from 0.8 to 1.9 N/m with the mesh and the thickness.", "The cut leaves half of one plane on each side, and a face that ends in a whole plane can have very different values.", "The cut breaks 10.6 Ca–S (2.90 to 2.91 Å) and 10.6 Sr–S (2.91 to 2.92 Å) bonds per nm², for the two new faces together.", "The slab is bare and stoichiometric. A learned potential (PET-OMat) chose its cut and starting positions, from which r²SCAN relaxed it. A reconstruction may have been missed, and no other thickness was tried."], "structure": {"cell": {"a": 6.992, "b": 4.033, "c": 7.036, "beta": 109.28}, "sites": [["Sr", "1a", 0, 0, 0], ["Ca", "1e", 0.5, 0.5, 0], ["Ca", "1g", 0.5, 0, 0.5], ["Y", "1f", 0, 0.5, 0.5], ["S", "2m", 0.2486, 0, 0.7392], ["S", "2n", 0.2554, 0.5, 0.2639]], "relaxed_in": "r²SCAN", "starting_structure": "a calculated one from the Alexandria database", "slab": {"atoms": 32, "thickness_A": 13.3, "surface_cell": {"a": 6.99, "b": 8.07, "gamma": 90.0}}}, "values": {"surface_energy_J_per_m2": 1.02, "work_function_eV": 2.95, "tensile_surface_stress_averaged_over_directions_N_per_m": 0.2, "outer_atoms_move_out_from_slab_middle_A": {"Sr": 0.04, "Ca": -0.31}}, "ground_state": {"method": "r²SCAN", "program": "dft", "energy_above_hull_meV_per_atom": 40, "magnetic_order": "none"}, "run_times": {"this_property": ["The learned potential PET-OMat, first guess at the structure, which DFT may not use (8 atoms): 6 s on 4 vCPUs (AMD EPYC).", "The learned potential PET-OMat, screening and relaxations of candidate slabs, 4 runs (at most 112 atoms): from 26 s (1 face) to 1.8 min (14 faces) on 16 vCPUs (Intel Xeon), summing to 3.2 min.", "r²SCAN relaxation in a fixed cell, 3 runs (cell with vacuum): from 38 s (32 atoms, 30 k-points, 4 steps) to 62 s (24 atoms, 45 k-points, 6 steps) on 16 vCPUs, summing to 2.3 min.", "r²SCAN single point, 6 runs: from 17 s (8 atoms, 1,176 k-points) to 50 s (32 atoms, 56 k-points, cell with vacuum) on 16 vCPUs, summing to 3.1 min.", "Together these used 2.3 vCPU-hours.", "These runs were for 3 cuts of its faces together."]}}